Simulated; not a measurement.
{"formula": "Ba4Bi2O", "space_group": "I4mm", "property": "point defect", "of": {"defect": "F on O's site"}, "method": {"name": "r²SCAN+rVV10 supercell at one k-point, searched from several starting structures in PBEsol, relaxed in VASP, given its energies by single points in our DFT code, corrected for its size, and set against HSE06's band edges", "program": "VASP 6.6.1 for the supercells' structures, with our DFT code for their energies, our DFT code for the band edges and the permittivity, and pydefect 0.10.1 for the correction", "known_error": "Twenty donors' levels were 0.15 eV from measured ones on average, but the seven deeper than 0.1 eV were 0.4 off and the worst 1.4; formation energies were 0.5 eV off for Schottky and Frenkel pairs, nearly all in halides, and a like calculation of neutral oxygen vacancies was 0.8 eV off. All those tests but the oxygen vacancies' had VASP's energies for the supercells, and not our DFT code's. The cells weren't relaxed again in our DFT code, which would usually change the energies only slightly."}, "notes": ["Charges from +1 to −1 were calculated, in a supercell of 56 atoms whose images lie 10.5 Å apart. There, at one mean-value k-point, away from Γ, VASP relaxed twelve defect structures with PBEsol, and then, with r²SCAN+rVV10, the best at each charge that the defect held. A relaxation stops, often at its first step in the second functional, once it is predicted to gain under 4 meV more in the first or 8 meV in the second, and that gain is counted. One that runs out of steps may have up to 50 meV left. The size correction (after Kumagai and Oba) uses a static permittivity of 19 to 24 by axis.", "Only the nearest neighbours are listed, so longer bonds may be left out.", "The remaining notes are on the crystal's structure and ground state.", "The ground state's two gaps alone don't show whether spin–orbit coupling has inverted the bands.", "Without spin–orbit coupling, the gap in r²SCAN+rVV10 of a compound of Pb, Bi or Po can be far wider than the real one, as it is in PbTe and Bi₂Te₃.", "With spin–orbit coupling a gap in r²SCAN+rVV10 is usually too narrow, unless the bands are inverted, so it needn't be nearer the real one than the gap without."], "caution": "Some of these results are doubtful; see the notes after them.", "values": {"host_band_gap_eV": 1.07, "stable_charges": [1, 0], "transition_levels": [{"charges": "+1/0", "above_valence_band_eV": 1.06, "below_conduction_band_eV": 0.01, "kind": "shallow donor"}], "formation_energy_with_fermi_level_at_valence_band_top_eV": {"+1": -1.07, "0": 0.0}, "formation_energy_with_fermi_level_in_mid_gap_eV": -0.53, "growth_for_these_energies": {"favours_the_defect": "most", "chemical_potentials_from_elements_at_0_K_eV": {"F": -6.33, "O": -5.95}, "in_equilibrium_with": ["elemental Ba", "solid Ba₅Bi₃ from the Materials Project", "solid BaF₂ from the Materials Project"]}}, "structure": {"cell": {"a": 5.26, "c": 18.766}, "sites": [["Ba", "2a", 0, 0, 0], ["Ba", "2a", 0, 0, 0.3436], ["Ba", "4b", 0, 0.5, 0.1632], ["Bi", "2a", 0, 0, 0.5276], ["Bi", "2a", 0, 0, 0.8023], ["O", "2a", 0, 0, 0.144]], "relaxed_in": "r²SCAN+rVV10", "starting_structure": "a calculated one from the Materials Project"}, "ground_state": {"method": "r²SCAN+rVV10", "program": "our DFT code", "energy_above_hull_meV_per_atom": 0, "magnetic_order": "none"}, "notes_on_the_results": {"notes": ["Aligned by the mean electrostatic potential, HSE06's valence-band top lies 0.18 eV below r²SCAN+rVV10's, and its conduction-band bottom 0.12 eV above r²SCAN+rVV10's, whose gap is 0.78 eV with the supercell's settings. These values leave out spin–orbit coupling, which narrows the ground state's gap by 0.52 eV. Unless it is said below, a deep level stays put while those edges move, so its depth changes by that edge's shift.", "The formation energies and levels are from single points in our DFT code with r²SCAN+rVV10, at the same k-point, on the structures that VASP relaxed: the perfect cell's and the defect's at charges of +1, 0 and −1. The elements' energies are our DFT code's too, as the chemical potentials are. The structures, the spins, the orbitals that decide which states count and the band masses are VASP's. So are r²SCAN's own gap and band edges above.", "The level (+1/0) is shallow: no deeper state of its electron was found by a search that began in PBEsol, and a hydrogen-like model with a calculated band mass of 0.22 free-electron masses binds it by under 0.01 eV.", "At a charge of +1, it has 5 Ba at 2.75 to 2.87 Å, where O had 5 Ba at 2.65 to 2.70 Å.", "With the Fermi level at the valence-band top, the formation energy is 1.91 eV at a charge of −1. By these runs that charge is never stable, and in a larger cell the defect may not keep it.", "F₂ and O₂ are taken as no richer than at 1000 K and 1 bar, and all else is at 0 K. With the Fermi level less than 1.07 eV above the valence-band top its energy is below zero, so it would form until it had pushed the Fermi level back."]}, "run_times": {"this_property": ["Our DFT code, r²SCAN single point, 2 runs (7 atoms): 6 s (36 k-points) and 18 s (147 k-points) on 4 vCPUs (Intel Xeon).", "Our DFT code, r²SCAN single point with band energies, 2 runs (7 atoms, 100 k-points): 8 s (bands at 3 k-points) and 15 s (bands at 59 k-points) on 4 vCPUs.", "Our DFT code, HSE06 single point with band energies (7 atoms, 75 k-points, bands at 1 k-point): 65 s on 16 vCPUs (AMD EPYC).", "Our DFT code, r²SCAN single point with band energies (7 atoms, 64 k-points, bands at 4 k-points): 9 s on 4 vCPUs (AMD EPYC).", "Our DFT code, r²SCAN DFPT Γ-point phonons, permittivity and Born charges with their ground state (7 atoms, 100 k-points, 600-point k-mesh for the density and further k-points of its own for the field's response): 52 s on 16 vCPUs (AMD EPYC).", "pydefect, finite-size charge corrections, 12 runs: 2 to 3 s each on 4 vCPUs (AMD EPYC), summing to 28 s.", "Our DFT code, r²SCAN+rVV10 single point, 4 runs (56 atoms, 1 k-point): from 51 s to 3.5 min (spin-polarised) on 4 vCPUs (Intel Xeon), summing to 8.2 min.", "Our DFT code, r²SCAN+rVV10 single point with band energies (7 atoms, 64 k-points, bands at 4 k-points): 18 s on 4 vCPUs (Intel Xeon).", "Its runs, timed or not, include those on the perfect crystal, and any on an element, but not those behind its hull of competing phases."]}}